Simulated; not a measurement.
{"formula": "Ga2S3", "space_group": "R-3m", "property": "electric field gradients and quadrupole couplings", "method": {"name": "r²SCAN+rVV10", "program": "dft", "known_error": "In our tests on 74 crystals, 83 quadrupole couplings of various elements lay typically 10% from the measured ones, and within 25% four times in five, though small ones can be far off."}, "notes": ["The gradients are for atoms at rest. Vzz is the tensor's principal value of largest size. A coupling is the size of eQVzz/h, for the isotope's tabulated quadrupole moment Q (Stone, IAEA, INDC(NDS)-0833, 2021). A site's number counts its element's sites in the structure's order."], "caution": "The crystal's structure or ground state is in some doubt; see the notes after the results.", "structure": {"cell": {"a": 3.527, "c": 26.258}, "sites": [["Ga", "6c", 0, 0, 0.3979], ["S", "3a", 0, 0, 0], ["S", "6c", 0, 0, 0.2256]], "relaxed_in": "r²SCAN+rVV10", "starting_structure": "a calculated one from the Materials Cloud three-dimensional crystals database, as copied in the data set Massive Atomic Diversity"}, "values": {"sites": {"Ga": {"Vzz_1e21_V_per_m2": 5.02, "asymmetry": 0.0, "Vzz_axis": "along c", "isotope": "69Ga", "quadrupole_coupling_size_MHz": 20.7, "highest_NQR_line_MHz": 10.4}, "S1": {"Vzz_1e21_V_per_m2": -1.43, "asymmetry": 0.0, "isotope": "33S", "quadrupole_coupling_size_MHz": 2.4, "highest_NQR_line_MHz": 1.2}, "S2": {"Vzz_1e21_V_per_m2": -4.49, "asymmetry": 0.0, "isotope": "33S", "quadrupole_coupling_size_MHz": 7.54, "highest_NQR_line_MHz": 3.77}}}, "ground_state": {"method": "r²SCAN+rVV10", "program": "dft", "energy_above_hull_meV_per_atom": 144, "magnetic_order": "none"}, "notes_on_the_results": {"notes": ["By Löwdin's projections, Ga's p orbital along the axis of Vzz holds 0.54 electrons, and the two across it 0.57 each on average. These counts move charge from anions to cations, so they compare only between sites with like neighbours, and to about 0.03 electron. In our tests an imbalance of under 0.2 electron followed the gradient poorly.", "The remaining notes are on the crystal's structure and ground state.", "The crystal lies 144 meV per atom above another structure of this formula, a measured one (COD 8101056) in space group Cc.", "At its size, the gap in r²SCAN+rVV10 is typically 20 to 40% too narrow, by our tests, and can be under half the real one."]}, "run_times": {"this_property": ["r²SCAN+rVV10 single point with electric field gradients (5 atoms, 512 k-points): 7 s on 4 vCPUs (Intel Xeon).", "r²SCAN+rVV10 single point (5 atoms, 512 k-points): 7 s on 4 vCPUs (Intel Xeon).", "Together these used 56 vCPU-seconds."]}}